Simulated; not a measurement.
{"formula": "V4Si4O13", "space_group": "P-1", "property": "refractive index and optical absorption", "method": {"name": "r²SCAN+U by independent particles, moved to HSE06's gap, without excitons, local fields, phonons or spin–orbit coupling", "program": "dft", "known_error": "We have no test on magnets, and in our tests on 54 other crystals with direct gaps over 1.2 eV, it missed the refractive index measured below the gap by 3% on average."}, "notes": ["HSE06 can hold up moments and open a false gap in a compound that is really a metal, as many with one d electron or a mixed valence are.", "The onsets share the error of HSE06's gap. In our tests on seven magnetic oxides of Ti or V, HSE06's gap was 0.9 to 2.2 eV wider than the measured one.", "The remaining notes are on the crystal's structure and ground state.", "In our tests on oxides, the gap in r²SCAN with a U missed measured ones by 0.5 eV on average, and was about as often too wide as too narrow.", "r²SCAN+U can choose the wrong magnetic order, or give one to a crystal that really has none."], "caution": "Some of these results are doubtful; see the notes after them.", "structure": {"cell": {"a": 6.806, "b": 7.714, "c": 9.962, "alpha": 68.47, "beta": 80.29, "gamma": 77.39}, "sites": [["V", "2i", 0.0787, 0.1952, 0.4881], ["V", "2i", 0.0703, 0.5506, 0.1263], ["V", "2i", 0.4183, 0.8035, 0.5105], ["V", "2i", 0.4188, 0.4589, 0.8799], ["Si", "2i", 0.118, 0.8534, 0.7899], ["Si", "2i", 0.2319, 0.8403, 0.2217], ["Si", "2i", 0.2321, 0.4186, 0.6682], ["Si", "2i", 0.432, 0.149, 0.2074], ["O", "2i", 0.001, 0.534, 0.6516], ["O", "2i", 0.021, 0.9745, 0.1687], ["O", "2i", 0.0746, 0.643, 0.8942], ["O", "2i", 0.1262, 0.8947, 0.6162], ["O", "2i", 0.206, 0.317, 0.8476], ["O", "2i", 0.2167, 0.7634, 0.3969], ["O", "2i", 0.2816, 0.6857, 0.1426], ["O", "2i", 0.3054, 0.2717, 0.5796], ["O", "2i", 0.3334, 0.8496, 0.8313], ["O", "2i", 0.3383, 0.364, 0.1108], ["O", "2i", 0.3795, 0.1011, 0.3829], ["O", "2i", 0.3948, -0.0172, 0.1598], ["O", "2i", 0.3994, 0.5531, 0.6537]], "relaxed_in": "r²SCAN+U (U = 1 eV on V)", "starting_structure": "a calculated one from the Materials Project"}, "values": {"refractive_index_at_long_wavelengths": 2.08, "electronic_permittivity": 4.37, "refractive_index_at_589_nm": 1.68, "refractive_index_at_589_nm_by_polarisation": {"at 47° from c": 1.24, "at 30° from b": 1.73, "at 3° from a": 2.06}, "birefringence_at_long_wavelengths": 0.443, "birefringence_at_589_nm": 0.821, "abbe_number": null, "onset_of_direct_absorption_at_1_per_μm_eV": 1.15, "onset_above_band_gap_eV": 0.06, "onset_of_direct_absorption_at_10_per_μm_eV": 1.16, "direct_absorption_at_589_nm_per_μm": 4.7, "efficiency_of_an_ideal_solar_cell_0.5_μm_thick_by_direct_absorption_percent": 26.1}, "ground_state": {"method": "r²SCAN+U", "program": "dft", "energy_above_hull_meV_per_atom": 78, "magnetic_order": "antiferromagnetic"}, "notes_on_the_results": {"notes": ["Every transition is moved up by 0.94 eV, which makes the least direct gap 1.15 eV, as in HSE06. The band gap in HSE06 is 1.09 eV, and without phonons nothing is absorbed between the two.", "The transition across r²SCAN+U's least direct gap is weak: its Kane energy 2|p|²/m is 0.02 eV, as a mean over polarisations. That is summed over the 2 transitions within about 0.03 eV of the lowest. No transition at that point up to 3.0 eV higher has a mean Kane energy of 1 eV. But absorption is strong just above that gap, so the transition across the least direct gap doesn't describe the edge.", "Some polarisation reaches 1 per μm at 1.15 eV, and at 1.43 eV all of them do, a spread of 0.28 eV. The first polarisation lies at 12° from a and the last at 13° from c, 69° apart.", "Up to 8 eV, the mean ε₂, smoothed, has peaks of 4.1 at 1.2 eV, 0.42 at 3.8 eV and 0.58 at 4.8 eV.", "Light of 589 nm lies above the direct gap, so the index there is the real part of a complex one, which we haven't tested and which can change fast with the wavelength. The mean index rises by 0.1155 from 656 to 486 nm, for an Abbe number of 5.9, which doesn't count, since the crystal absorbs at or near those wavelengths.", "The mean indices, the absorption, its onsets and the efficiency are from n and k averaged over the three principal polarisations, whose permittivities are the eigenvalues of the complex tensor. The electronic permittivity is the mean of those eigenvalues in the static limit, and so needn't be the mean index squared. At 589 nm the three polarisations have indices of 1.24, 1.73 and 2.06, and coefficients 4πk/λ of 1.5, 0.46 and 12 per μm. The onsets that are given for single polarisations are for linear ones, which needn't be these. Where the polarisations differ much, a real film or powder can be far from their mean, depending on its grains' size and orientation.", "Sunlight (AM1.5G) offers 44.3 mA/cm² above the band gap of 1.09 eV, of which a film 500 nm thick on a mirror, with no reflection at its front, absorbs 35.7 by direct transitions. With only the radiative loss of a perfect absorber with that gap, a film's efficiency would be 26.1%. That is as uncertain as the absorption near the edge.", "The shift exceeds the gap that it corrects, so the strength of the absorption near the edge is uncertain. Where that absorption is strong, the index is uncertain too, even at long wavelengths. In a magnet one shift for all transitions is crude, and those within an ion's own shell, which colour many such crystals, are missing."]}, "run_times": {"this_property": ["HSE06 single point with band energies (84 atoms, 9 k-points, bands at 3 k-points, spin-polarised): 2.8 min on 32 vCPUs (AMD EPYC).", "r²SCAN+U single point with independent-particle optics, 2 runs (84 atoms, 112 k-points, spin-polarised): 13 min (1 k-point for the optics, 173 empty bands) and 2.8 h (297 empty bands) on 32 vCPUs (AMD EPYC).", "Together these used 97 vCPU-hours."]}}